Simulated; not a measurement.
{"formula": "Hf6InSn", "space_group": "P4/mmm", "property": "plasma frequency and Fermi velocity", "method": {"name": "r²SCAN", "program": "The DFT code and BoltzTraP2 26.3.1", "known_error": "In our tests on 28 metals, its plasma frequencies missed the measured ones by 13% in the median and were mostly too high, most of all in the magnets Fe and FeSn, at 1.7 and 2.6 times the measured."}, "notes": ["BoltzTraP2 interpolated the bands from 1903 irreducible k-points. The sums over the Fermi surface are at 300 K, without spin–orbit coupling. The plasma frequency is Drude's, unscreened. All electrons are taken to have one mean free path λ, which isn't calculated. Correlations that make electrons heavier are left out."], "values": {"plasma_frequency_eV": 3.37, "rms_fermi_velocity_1e5_m_per_s": 3.74, "resistivity_times_mean_free_path_1e-16_ohm_m2": 17.1, "lowest_plasma_frequency_eV": 3.24, "highest_plasma_frequency_eV": 3.43, "resistivity_times_mean_free_path_along_best_axis_1e-16_ohm_m2": 16.4, "resistivity_times_mean_free_path_along_worst_axis_1e-16_ohm_m2": 18.6}, "structure": {"cell": {"a": 4.414, "c": 8.836}, "sites": [["Hf", "1a", 0, 0, 0], ["Hf", "1b", 0, 0, 0.5], ["Hf", "4i", 0, 0.5, 0.2506], ["In", "1c", 0.5, 0.5, 0], ["Sn", "1d", 0.5, 0.5, 0.5]], "relaxed_in": "r²SCAN", "starting_structure": "a calculated one from the Alexandria database"}, "ground_state": {"method": "r²SCAN", "program": "dft", "energy_above_hull_meV_per_atom": 15, "magnetic_order": "none"}, "notes_on_the_results": {"notes": ["The plasma frequency is 3.43 eV in the ab plane and 3.24 along c, with a root mean square of 3.37. On their own k-mesh, these sums have 0.67 states per eV and atom at the Fermi level.", "The resistivity times λ is 16.4 × 10⁻¹⁶ Ω m² in the ab plane and 18.6 along c, with a harmonic mean of 17.1."]}, "run_times": {"this_property": ["r²SCAN single point with band energies, 2 runs (8 atoms, 294 k-points): 17 s (bands at 56 k-points) and 25 s (bands at 126 k-points) on 4 vCPUs (AMD EPYC).", "r²SCAN single point with band energies, 7 runs (8 atoms, 294 k-points): from 12 s (bands at 288 k-points) to 50 s (bands at 1,903 k-points) on 16 vCPUs (AMD EPYC), summing to 2.9 min.", "BoltzTraP2, band interpolation and Boltzmann transport, 5 runs (8 atoms): from 4 s (9 bands, 56 irreducible k-points) to 30 s (9 bands, 1,903 irreducible k-points) on 4 vCPUs (Intel Xeon), summing to 51 s.", "Together these used 53 vCPU-minutes."]}}